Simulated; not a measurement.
{"formula": "C12H22N4", "space_group": "P-1", "property": "orbital make-up of the electronic states", "method": {"name": "r²SCAN+rVV10, with Löwdin's projections of the states", "program": "our DFT code", "known_error": "In our tests on 61 crystals, our DFT code and VASP agreed within 0.05 eV on a centre and 1 point on a share nine times in ten, but another choice of orbitals often changes a share by 10 to 60% of itself, and typically moves a centre by 0.1 eV, or by 0.3 for an early metal's d and 0.7 for a metal's p."}, "notes": ["Our DFT code projects the states on free atoms' orbitals, made orthogonal by Löwdin's method, and our own script averages over energy, so counts and shares are approximate.", "A shell's centre is the mean energy of the middle 80% of its filled states, over all its element's atoms, and its marks are the means around their 10% and 90% points. Its count includes its share of the bonds, so a formally empty shell has one too.", "Energies are from the valence-band top, and states are counted down to −12 eV. A shell may have gaps between its marks, so its centre is a mean and needn't be a level. Weight in a distant band can pull a mark far out, and the centre too.", "The shares of the highest filled and the lowest empty state are means over any states that are degenerate with them. Those within 0.3 eV can differ, since a flatter band nearby can outweigh that state.", "The rest of the states lies in shells that aren't named, such as most elements' outer s, or in no orbital, as between the atoms.", "The remaining notes are on the crystal's structure and ground state.", "In a crystal of molecules, the gap in r²SCAN+rVV10 was typically 35 to 45% narrower than by G₀W₀ in our tests."], "caution": "Some of these results are doubtful; see the notes after them.", "structure": {"cell": {"a": 5.226, "b": 5.84, "c": 10.442, "alpha": 88.94, "beta": 79.4, "gamma": 66.47}, "sites": [["C", "2i", 0.0795, 0.2508, 0.3014], ["C", "2i", 0.1324, 0.2646, 0.1525], ["C", "2i", 0.2089, 0.5584, 0.6291], ["C", "2i", 0.2214, 0.2009, 0.7769], ["C", "2i", 0.2477, 0.2858, 0.6379], ["C", "2i", 0.2289, 0.4648, 0.1044], ["H", "2i", 0.0647, 0.7065, 0.8815], ["H", "2i", 0.0936, 0.2528, 0.5907], ["H", "2i", 0.0933, 0.0625, 0.3234], ["H", "2i", 0.1409, 0.8273, 0.1034], ["H", "2i", 0.2442, 0.5993, 0.5263], ["H", "2i", 0.2497, 0.2732, 0.3405], ["H", "2i", 0.2992, -0.0028, 0.7748], ["H", "2i", 0.2976, 0.09, 0.1046], ["H", "2i", 0.3561, 0.2525, 0.8294], ["H", "2i", 0.3758, 0.5822, 0.6708], ["H", "2i", 0.4596, 0.1666, 0.5835], ["N", "2i", 0.0692, 0.7047, 0.1499], ["N", "2i", 0.4689, 0.3976, 0.0206]], "relaxed_in": "r²SCAN+rVV10", "starting_structure": "a measured one from the Crystallography Open Database"}, "values": {"filled_shells": {"C 2p": {"electrons_per_atom": 2.8, "centre_eV": -5.9, "lower_mark_eV": -9.4, "upper_mark_eV": -3.6}, "H 1s": {"electrons_per_atom": 0.7, "centre_eV": -6.07, "lower_mark_eV": -10.3, "upper_mark_eV": -3.6}, "N 2p": {"electrons_per_atom": 3.6, "centre_eV": -4.93, "lower_mark_eV": -9.8, "upper_mark_eV": -0.6}}, "shares_within_0.3_eV_of_the_valence_band_top_percent": {"N 2p": 75, "C 2p": 18, "H 1s": 3, "the rest": 4}, "shares_within_0.3_eV_of_the_conduction_band_bottom_percent": {"C 2p": 51, "N 2p": 25, "H 1s": 11, "the rest": 13}, "shares_of_the_highest_filled_state_percent": {"N 2p": 76, "C 2p": 18, "H 1s": 3, "the rest": 3}, "shares_of_the_lowest_empty_state_percent": {"C 2p": 51, "N 2p": 27, "H 1s": 10, "the rest": 12}}, "ground_state": {"method": "r²SCAN+rVV10", "program": "our DFT code", "energy_above_hull_meV_per_atom": 122, "magnetic_order": "none"}, "notes_on_the_results": {"notes": ["What a shell has below the lowest energy that is counted, as in the 2s bands of N, O and F, is left out, so its count can be short. That limit may run through a band here, so the marks and centres of H 1s may depend on it.", "The remaining notes are on the crystal's structure and ground state.", "Its volume ends 9% smaller than in the measured structure from which it began. The calculation leaves out thermal and zero-point expansion."]}, "run_times": {"this_property": ["Our DFT code, r²SCAN+rVV10 single point with density of states (38 atoms, 90 k-points, 792-point k-mesh for the density of states): 41 s on 16 vCPUs (AMD EPYC)."]}}